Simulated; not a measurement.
{"formula": "Na2MnCrF7", "space_group": "P3_121", "property": "magnetic ordering temperature, exchange couplings and magnons", "method": {"name": "r²SCAN+U (U = 1.7 eV on Mn and 1 eV on Cr) fit to collinear orders' energies, with a classical Monte Carlo", "program": "The DFT code and UppASD 6.0.2", "known_error": "On oxides and fluorides with a U it was mostly too low, and came within a quarter of the measured ordering temperature for 7 of 9 in our first test but only 1 of 11 in a second, where it gave 0.1 to 2 times the measured one, and it was far too high for a ferromagnetic iodide."}, "notes": ["These values belong to the calculated collinear order, which may well not be the real one, and another order would have others.", "The couplings are from the energies of collinear orders, with the relaxed crystal held. 22 runs were made, in cells of up to 132 atoms. The k-meshes have 6 to 9 points.", "The model leaves out anisotropy, which can hold a collinear order against a small gain.", "The Curie–Weiss temperature is much rougher than an ordering temperature, and can have the wrong sign where couplings compete.", "A coupling's neighbours are the number of such pairs that an atom of its first site has, on average.", "With a U the couplings and magnons may still be too strong. Classical spins order too low, which can hide that in the temperature.", "An element's sites are numbered as they come in the structure.", "The remaining notes are on the crystal's structure and ground state.", "In our tests on five chlorides and bromides, the gap in r²SCAN with a U was up to 1.5 eV too narrow. We have tested no fluoride, whose gap may be several eV too narrow.", "r²SCAN+U can choose the wrong magnetic order, or give one to a crystal that really has none."], "caution": "Some of these results are doubtful; see the notes after them.", "structure": {"cell": {"a": 7.386, "c": 18.14}, "sites": [["Na", "3a", 0.1605, 0, "1/3"], ["Na", "3b", 0.1393, 0, "5/6"], ["Na", "6c", 0.1058, 0.4946, 0.8359], ["Mn", "6c", 0.1647, 0.5063, 0.3266], ["Cr", "3a", 0.6672, 0, "1/3"], ["Cr", "3b", 0.6864, 0, "5/6"], ["F", "6c", 0.0455, 0.6186, 0.9547], ["F", "6c", 0.0484, 0.2351, 0.0299], ["F", "6c", 0.0517, 0.2006, 0.5499], ["F", "6c", 0.0815, 0.7065, 0.5644], ["F", "6c", 0.15, 0.5693, 0.2153], ["F", "6c", 0.1873, 0.5697, 0.6931], ["F", "6c", 0.1973, 0.4221, 0.4324]], "relaxed_in": "r²SCAN+U (U = 1.7 eV on Mn and 1 eV on Cr)", "starting_structure": "a measured one from the Crystallography Open Database"}, "values": {"curie_temperature_K": null, "mean_field_temperature_K": null, "curie_weiss_temperature_K": -13, "model_keeps_the_order": false, "magnon_bandwidth_meV": null, "mean_spins_with_what_they_induce_μB": {"Mn": 5.0, "Cr1": 3.0, "Cr2": 3.0}, "chief_couplings": [{"pair": "Mn–Cr2", "distance_Å": 3.64, "neighbours": 1, "spins": "83% opposed", "J_meV": -0.85}, {"pair": "Mn–Cr2", "distance_Å": 3.83, "neighbours": 1, "spins": "17% opposed", "J_meV": 2.28}, {"pair": "Mn–Cr2", "distance_Å": 6.33, "neighbours": 2, "spins": "half opposed", "J_meV": 0.11}, {"pair": "Mn–Cr1", "distance_Å": 3.68, "neighbours": 1, "spins": "half opposed", "J_meV": 0.08}, {"pair": "Mn–Cr1", "distance_Å": 3.71, "neighbours": 1, "spins": "half opposed", "J_meV": -0.2}, {"pair": "Mn–Cr1", "distance_Å": 6.34, "neighbours": 1, "spins": "half opposed", "J_meV": 0.11}, {"pair": "Mn–Mn", "distance_Å": 3.7, "neighbours": 2, "spins": "opposed", "J_meV": -3.11}, {"pair": "Mn–Mn", "distance_Å": 6.17, "neighbours": 1, "spins": "33% opposed", "J_meV": -0.17}, {"pair": "Cr1–Cr2", "distance_Å": 5.23, "neighbours": 2, "spins": "33% opposed", "J_meV": -0.08}, {"pair": "Cr1–Cr2", "distance_Å": 5.33, "neighbours": 2, "spins": "33% opposed", "J_meV": 0.09}]}, "ground_state": {"method": "r²SCAN+U", "program": "dft", "energy_above_hull_meV_per_atom": 19, "magnetic_order": "ferrimagnetic", "kind_of_order_is_decided_in_this_method": false}, "notes_on_the_results": {"notes": ["They are fitted to E = −Σ J e·e over pairs of unit vectors, so a positive J favours parallel spins. There are 16 couplings, out to 6.4 Å, which take in those of longer bonds. Of the couplings, 5 are too small to tell from none, and taken as none. The fit misses the energies by 0.01 meV per spin, where those energies span 5.0 meV per spin.", "All of one atom's couplings add up to: Mn +8.26, Cr1 +0.01, Cr2 +4.19 meV. In such a sum each counts as positive where it favours this order. In the model, parallel spins lie 3.4 meV per spin above this order, with the structure held.", "Cooled in UppASD, the model ends in a spiral or canted state, 0.53 meV per spin below this order. That gain is 17.1% of the cooled state's energy. In that state the Mn–Cr2 pairs at 3.64 Å that are parallel in this order have a mean cosine of −0.97, and the Mn–Cr2 pairs at 3.83 Å that are opposed in this order have a mean cosine of +0.98.", "In a classical Monte Carlo (UppASD) the cooled state orders at 16 K, against 32 K in mean field. Since that state isn't the collinear order that was calculated, neither of its temperatures is given as a value. In a ferrimagnet the Curie–Weiss temperature describes only the susceptibility far above the transition, and says little about the transition itself.", "With the same couplings, quantum spins that all had one S would have mean-field and Curie–Weiss temperatures (S + 1)/S times as large as these classical ones. But the model's moments differ in size, and if the real spins do too, no such factor holds.", "The remaining notes are on the crystal's structure and ground state.", "The magnetic order is undecided, since the lowest states are too close to rank with confidence.", "In rougher runs, whose k-points may differ, another magnetic order lies only 1.3 meV per Mn or Cr atom above the one that is given, and has a gap in r²SCAN+U that is about 0.4 eV narrower."]}, "run_times": {"this_property": ["r²SCAN+U single point, 22 runs (spin-polarised): from 22 s (66 atoms, 9 k-points) to 2.4 min (132 atoms, 6 k-points) on 16 vCPUs, summing to 27 min.", "UppASD, classical Heisenberg Monte Carlo temperature scan with the model's ground state (12 spins and 63 couplings per cell, supercells of some thousands of spins): 73 s on 16 vCPUs (AMD EPYC).", "Together these used 7.6 vCPU-hours."]}}